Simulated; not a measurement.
{"formula": "Rb2TeI6", "space_group": "P4/mnc", "property": "band gap under pressure", "method": {"name": "r²SCAN+rVV10, from cells of slightly less and more volume with the shape and atoms relaxed, at 0 K", "program": "dft", "known_error": "In our tests of r²SCAN on nine mostly stiff crystals without moments, the gap's dE/d ln V was on average 1.0 eV from the measured one and its dE/dP 7 meV per GPa, though a soft crystal's error per GPa can be many times that."}, "notes": ["The slopes leave out spin–orbit coupling, which can change them.", "The remaining notes are on the crystal's structure and ground state.", "The gap of a halide in r²SCAN+rVV10 is typically 25 to 35% too narrow, by our tests.", "With spin–orbit coupling a gap in r²SCAN+rVV10 is usually too narrow, so it needn't be nearer the real one than the gap without."], "caution": "Some of these results are doubtful; see the notes after them.", "structure": {"cell": {"a": 7.939, "c": 12.162}, "sites": [["Rb", "4d", 0, 0.5, 0.25], ["Te", "2a", 0, 0, 0], ["I", "4e", 0, 0, 0.2432], ["I", "8h", 0.2051, 0.3095, 0]], "relaxed_in": "r²SCAN+rVV10", "starting_structure": "a calculated one from the Materials Project"}, "values": {"gap_slope_with_pressure_meV_per_GPa": -107, "gap_slope_with_log_volume_eV": 1.54, "least_direct_gap_slope_with_log_volume_eV": 0.78, "hydrostatic_bulk_modulus_GPa": 14.4}, "ground_state": {"method": "r²SCAN+rVV10", "program": "dft", "energy_above_hull_meV_per_atom": 0, "band_gap_eV": 1.63, "band_gap_with_spin_orbit_eV": 1.44, "magnetic_order": "none"}, "notes_on_the_results": {"notes": ["With 2% less and more volume (steps of 0.02 in ln V), and the shape and atoms relaxed, the pressure changes by +0.31 and −0.27 GPa, which is a bulk modulus of 14.4 GPa. Each 1% of volume changes a by 0.37% and c by 0.26%.", "The r²SCAN+rVV10 gap changes by −31 meV when squeezed and by +31 meV when stretched, so dE/d ln V is 1.54 eV and dE/dP is −107.0 meV per GPa.", "The least direct gap changes by −15 meV when squeezed and by +16 meV when stretched, so its dE/d ln V is 0.78 eV and its dE/dP is −54.1 meV per GPa.", "Its elastic constants didn't settle whether the structure is mechanically stable, and these results are for it with its symmetry kept.", "A slope of under 1 eV in the volume is within the method's error, so even its sign is unsure.", "The remaining notes are on the crystal's structure and ground state.", "The ground state's band edges weren't searched for again with spin–orbit coupling, so its gap with that may be too wide."]}, "run_times": {"this_property": ["r²SCAN+rVV10 relaxation in a fixed cell, 7 runs (18 atoms, 75 k-points): from 11 s (1 step) to 22 s (4 steps) on 16 vCPUs (AMD EPYC), summing to 1.9 min.", "r²SCAN+rVV10 single point with band energies, 3 runs (18 atoms, 18 k-points, bands at 23 k-points): 12 to 13 s each on 16 vCPUs (AMD EPYC), summing to 37 s.", "Together these used 41 vCPU-minutes."]}}